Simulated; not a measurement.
{"series": "recombinative desorption, as the reaction changes (crystal: Si; face: (001)-2×1; cover of the other sites: H; site: two neighbouring top atoms that aren't dimerised, of which only the first reacts)", "what_changes": "the reaction", "about": "These values are gathered from the members' own records, and the series may have further members that aren't given here. A pair of members is compared in the methods that have both. The methods disagree on it if two put it in opposite orders, each by more than any stated margin, and it's otherwise too close to tell if one is within that margin. Signs are counted likewise. A percentage is null where the mean size is within the margin. Agreement between methods doesn't show that they're right.", "quantities": [{"quantity": "the barrier from the lowest earlier minimum on the surface to the saddle, in eV", "methods_and_checks": ["Plane-wave PAW DFT on slabs in the DFT code, with no zero-point terms. A learned potential proposed the structures, r²SCAN+rVV10 converged them, and any other method is a single point on those. This sort of step missed our check against measurements. Against 6 measured barriers to the desorption of H₂ from Si, Ge and diamond, and of HCl and HBr from Ge, with zero-point terms added and the lowest of our mechanisms for each, r²SCAN+rVV10 was off by 0.33 eV on average (15% of their mean size), and too high in 4. On the same structures the error was 0.34 eV (15%) in HSE06-D3(BJ), 0.43 eV (19%) in rev-vdW-DF2, 0.49 eV (21%) in RPBE. Of 8 differences over 0.3 eV between those cases, r²SCAN+rVV10 had the right sign in 8, and was off by 0.63 eV (39%) on average. Most of the references rest on desorption peaks with an assumed prefactor, and are uncertain by about 15%. The largest misses, on diamond, are each for one mechanism. RPBE has no dispersion term, so can put a state that dispersion binds, as it does a large adsorbed molecule, far too high. The methods' agreement is therefore also counted without it. A value “on a cluster” is a hybrid's on the slab, corrected to the named method on a cluster that is cut from it, and so isn't independent of that hybrid's."], "members": [{"member": "Cl* + H* → HCl(g), with both atoms from the first of two neighbouring top atoms that aren't dimerised (SiH–Cl and SiH–H)", "r²SCAN+rVV10": 2.68, "CCSD(T) on a cluster": 2.96, "HSE06-D3(BJ)": 2.69, "rev-vdW-DF2": 2.43, "RPBE": 2.32, "ωB97M-V": 2.96}, {"member": "H* + H* → H₂(g), with both atoms from the first of two neighbouring top atoms that aren't dimerised (SiH–H and SiH–H)", "note": "Its own record lists a doubt.", "r²SCAN+rVV10": 1.96, "CCSD(T) on a cluster": 2.12, "HSE06-D3(BJ)": 1.98, "rev-vdW-DF2": 1.85, "RPBE": 1.89, "ωB97M-V": 2.05}], "agreement": {"margin": 0.03, "all methods but CCSD(T) on a cluster and RPBE": {"on_each_member's_sign": {"agree": 2, "disagree": 0}, "on_each_pair's_order": {"agree": 1, "disagree": 0}}, "all methods": {"on_each_member's_sign": {"agree": 2, "disagree": 0}, "on_each_pair's_order": {"agree": 1, "disagree": 0}}, "HSE06-D3(BJ) against r²SCAN+rVV10": {"on_each_member's_sign": {"agree": 2, "disagree": 0}, "on_each_pair's_order": {"agree": 1, "disagree": 0}, "mean_difference": 0.015, "mean_absolute_difference_as_percent_of_the_mean_size": 0.6, "mean_absolute_difference_in_changes_between_members_as_percent_of_their_mean_size": 1.4}, "rev-vdW-DF2 against r²SCAN+rVV10": {"on_each_member's_sign": {"agree": 2, "disagree": 0}, "on_each_pair's_order": {"agree": 1, "disagree": 0}, "mean_difference": -0.18, "mean_absolute_difference_as_percent_of_the_mean_size": 7.8, "mean_absolute_difference_in_changes_between_members_as_percent_of_their_mean_size": 19.4}, "ωB97M-V against r²SCAN+rVV10": {"on_each_member's_sign": {"agree": 2, "disagree": 0}, "on_each_pair's_order": {"agree": 1, "disagree": 0}, "mean_difference": 0.185, "mean_absolute_difference_as_percent_of_the_mean_size": 8.0, "mean_absolute_difference_in_changes_between_members_as_percent_of_their_mean_size": 26.4}, "CCSD(T) on a cluster against r²SCAN+rVV10": {"on_each_member's_sign": {"agree": 2, "disagree": 0}, "on_each_pair's_order": {"agree": 1, "disagree": 0}, "mean_difference": 0.22, "mean_absolute_difference_as_percent_of_the_mean_size": 9.5, "mean_absolute_difference_in_changes_between_members_as_percent_of_their_mean_size": 16.7}, "RPBE against r²SCAN+rVV10": {"on_each_member's_sign": {"agree": 2, "disagree": 0}, "on_each_pair's_order": {"agree": 1, "disagree": 0}, "mean_difference": -0.215, "mean_absolute_difference_as_percent_of_the_mean_size": 9.3, "mean_absolute_difference_in_changes_between_members_as_percent_of_their_mean_size": 40.3}}}, {"quantity": "the largest rise on the whole way from the reactants to the products, any desorption included, in eV", "methods_and_checks": ["Plane-wave PAW DFT on slabs in the DFT code, with no zero-point terms. A learned potential proposed the structures, r²SCAN+rVV10 converged them, and any other method is a single point on those. This sort of step missed our check against measurements. Against 6 measured barriers to the desorption of H₂ from Si, Ge and diamond, and of HCl and HBr from Ge, with zero-point terms added and the lowest of our mechanisms for each, r²SCAN+rVV10 was off by 0.33 eV on average (15% of their mean size), and too high in 4. On the same structures the error was 0.34 eV (15%) in HSE06-D3(BJ), 0.43 eV (19%) in rev-vdW-DF2, 0.49 eV (21%) in RPBE. Of 8 differences over 0.3 eV between those cases, r²SCAN+rVV10 had the right sign in 8, and was off by 0.63 eV (39%) on average. Most of the references rest on desorption peaks with an assumed prefactor, and are uncertain by about 15%. The largest misses, on diamond, are each for one mechanism. RPBE has no dispersion term, so can put a state that dispersion binds, as it does a large adsorbed molecule, far too high. The methods' agreement is therefore also counted without it. A value “on a cluster” is a hybrid's on the slab, corrected to the named method on a cluster that is cut from it, and so isn't independent of that hybrid's."], "members": [{"member": "Cl* + H* → HCl(g), with both atoms from the first of two neighbouring top atoms that aren't dimerised (SiH–Cl and SiH–H)", "r²SCAN+rVV10": 2.68, "CCSD(T) on a cluster": 2.96, "HSE06-D3(BJ)": 2.69, "rev-vdW-DF2": 2.43, "RPBE": 2.32, "ωB97M-V": 2.96}, {"member": "H* + H* → H₂(g), with both atoms from the first of two neighbouring top atoms that aren't dimerised (SiH–H and SiH–H)", "note": "Its own record lists a doubt.", "r²SCAN+rVV10": 1.96, "CCSD(T) on a cluster": 2.12, "HSE06-D3(BJ)": 1.98, "rev-vdW-DF2": 1.85, "RPBE": 1.89, "ωB97M-V": 2.05}], "agreement": {"margin": 0.03, "all methods but CCSD(T) on a cluster and RPBE": {"on_each_member's_sign": {"agree": 2, "disagree": 0}, "on_each_pair's_order": {"agree": 1, "disagree": 0}}, "all methods": {"on_each_member's_sign": {"agree": 2, "disagree": 0}, "on_each_pair's_order": {"agree": 1, "disagree": 0}}, "HSE06-D3(BJ) against r²SCAN+rVV10": {"on_each_member's_sign": {"agree": 2, "disagree": 0}, "on_each_pair's_order": {"agree": 1, "disagree": 0}, "mean_difference": 0.015, "mean_absolute_difference_as_percent_of_the_mean_size": 0.6, "mean_absolute_difference_in_changes_between_members_as_percent_of_their_mean_size": 1.4}, "rev-vdW-DF2 against r²SCAN+rVV10": {"on_each_member's_sign": {"agree": 2, "disagree": 0}, "on_each_pair's_order": {"agree": 1, "disagree": 0}, "mean_difference": -0.18, "mean_absolute_difference_as_percent_of_the_mean_size": 7.8, "mean_absolute_difference_in_changes_between_members_as_percent_of_their_mean_size": 19.4}, "ωB97M-V against r²SCAN+rVV10": {"on_each_member's_sign": {"agree": 2, "disagree": 0}, "on_each_pair's_order": {"agree": 1, "disagree": 0}, "mean_difference": 0.185, "mean_absolute_difference_as_percent_of_the_mean_size": 8.0, "mean_absolute_difference_in_changes_between_members_as_percent_of_their_mean_size": 26.4}, "CCSD(T) on a cluster against r²SCAN+rVV10": {"on_each_member's_sign": {"agree": 2, "disagree": 0}, "on_each_pair's_order": {"agree": 1, "disagree": 0}, "mean_difference": 0.22, "mean_absolute_difference_as_percent_of_the_mean_size": 9.5, "mean_absolute_difference_in_changes_between_members_as_percent_of_their_mean_size": 16.7}, "RPBE against r²SCAN+rVV10": {"on_each_member's_sign": {"agree": 2, "disagree": 0}, "on_each_pair's_order": {"agree": 1, "disagree": 0}, "mean_difference": -0.215, "mean_absolute_difference_as_percent_of_the_mean_size": 9.3, "mean_absolute_difference_in_changes_between_members_as_percent_of_their_mean_size": 40.3}}}, {"quantity": "the reaction energy, in eV", "methods_and_checks": ["Plane-wave PAW DFT on slabs in the DFT code, with no zero-point terms. A learned potential proposed the structures, r²SCAN+rVV10 converged them, and any other method is a single point on those. This sort of step missed our check against measurements. Against 6 measured barriers to the desorption of H₂ from Si, Ge and diamond, and of HCl and HBr from Ge, with zero-point terms added and the lowest of our mechanisms for each, r²SCAN+rVV10 was off by 0.33 eV on average (15% of their mean size), and too high in 4. On the same structures the error was 0.34 eV (15%) in HSE06-D3(BJ), 0.43 eV (19%) in rev-vdW-DF2, 0.49 eV (21%) in RPBE. Of 8 differences over 0.3 eV between those cases, r²SCAN+rVV10 had the right sign in 8, and was off by 0.63 eV (39%) on average. Most of the references rest on desorption peaks with an assumed prefactor, and are uncertain by about 15%. The largest misses, on diamond, are each for one mechanism. RPBE has no dispersion term, so can put a state that dispersion binds, as it does a large adsorbed molecule, far too high. The methods' agreement is therefore also counted without it. A value “on a cluster” is a hybrid's on the slab, corrected to the named method on a cluster that is cut from it, and so isn't independent of that hybrid's."], "members": [{"member": "Cl* + H* → HCl(g), with both atoms from the first of two neighbouring top atoms that aren't dimerised (SiH–Cl and SiH–H)", "r²SCAN+rVV10": 2.48, "CCSD(T) on a cluster": 2.57, "HSE06-D3(BJ)": 2.45, "rev-vdW-DF2": 2.24, "RPBE": 1.85, "ωB97M-V": 2.58}, {"member": "H* + H* → H₂(g), with both atoms from the first of two neighbouring top atoms that aren't dimerised (SiH–H and SiH–H)", "note": "Its own record lists a doubt.", "r²SCAN+rVV10": 1.74, "CCSD(T) on a cluster": 1.91, "HSE06-D3(BJ)": 1.75, "rev-vdW-DF2": 1.51, "RPBE": 1.34, "ωB97M-V": 1.89}], "agreement": {"margin": 0.03, "all methods but CCSD(T) on a cluster and RPBE": {"on_each_member's_sign": {"agree": 2, "disagree": 0}, "on_each_pair's_order": {"agree": 1, "disagree": 0}}, "all methods": {"on_each_member's_sign": {"agree": 2, "disagree": 0}, "on_each_pair's_order": {"agree": 1, "disagree": 0}}, "HSE06-D3(BJ) against r²SCAN+rVV10": {"on_each_member's_sign": {"agree": 2, "disagree": 0}, "on_each_pair's_order": {"agree": 1, "disagree": 0}, "mean_difference": -0.01, "mean_absolute_difference_as_percent_of_the_mean_size": 0.9, "mean_absolute_difference_in_changes_between_members_as_percent_of_their_mean_size": 5.4}, "rev-vdW-DF2 against r²SCAN+rVV10": {"on_each_member's_sign": {"agree": 2, "disagree": 0}, "on_each_pair's_order": {"agree": 1, "disagree": 0}, "mean_difference": -0.235, "mean_absolute_difference_as_percent_of_the_mean_size": 11.1, "mean_absolute_difference_in_changes_between_members_as_percent_of_their_mean_size": 1.4}, "ωB97M-V against r²SCAN+rVV10": {"on_each_member's_sign": {"agree": 2, "disagree": 0}, "on_each_pair's_order": {"agree": 1, "disagree": 0}, "mean_difference": 0.125, "mean_absolute_difference_as_percent_of_the_mean_size": 5.9, "mean_absolute_difference_in_changes_between_members_as_percent_of_their_mean_size": 6.8}, "CCSD(T) on a cluster against r²SCAN+rVV10": {"on_each_member's_sign": {"agree": 2, "disagree": 0}, "on_each_pair's_order": {"agree": 1, "disagree": 0}, "mean_difference": 0.13, "mean_absolute_difference_as_percent_of_the_mean_size": 6.2, "mean_absolute_difference_in_changes_between_members_as_percent_of_their_mean_size": 10.8}, "RPBE against r²SCAN+rVV10": {"on_each_member's_sign": {"agree": 2, "disagree": 0}, "on_each_pair's_order": {"agree": 1, "disagree": 0}, "mean_difference": -0.515, "mean_absolute_difference_as_percent_of_the_mean_size": 24.4, "mean_absolute_difference_in_changes_between_members_as_percent_of_their_mean_size": 31.1}}}]}